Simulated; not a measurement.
{"formula": "Bi3TeSe2", "space_group": "P-3m1", "property": "orbital make-up of the electronic states", "method": {"name": "r²SCAN+rVV10, with Löwdin's projections of the states", "program": "our DFT code", "known_error": "In our tests on 61 crystals, our DFT code and VASP agreed within 0.05 eV on a centre and 1 point on a share nine times in ten, but another choice of orbitals often changes a share by 10 to 60% of itself, and typically moves a centre by 0.1 eV, or by 0.3 for an early metal's d and 0.7 for a metal's p."}, "notes": ["Our DFT code projects the states on free atoms' orbitals, made orthogonal by Löwdin's method, and our own script averages over energy, so counts and shares are approximate.", "A shell's centre is the mean energy of the middle 80% of its filled states, over all its element's atoms, and its marks are the means around their 10% and 90% points. Its count includes its share of the bonds, so a formally empty shell has one too.", "Energies are from the Fermi level, and states are counted down to −17 eV. A shell may have gaps between its marks, so its centre is a mean and needn't be a level. Weight in a distant band can pull a mark far out, and the centre too.", "Densities of states are of both spins, and are converged to about 5%, except beside narrow peaks and in dips. Those at the Fermi level are averaged over about 0.1 eV, so beside a steep edge they take in its tail.", "The rest of the states lies in shells that aren't named, such as most elements' outer s, or in no orbital, as between the atoms.", "These states are calculated without spin–orbit coupling, which would split Bi 6p, Se 4p and Te 5p.", "The remaining notes are on the crystal's structure and ground state.", "The ground state's two gaps alone don't show whether spin–orbit coupling has inverted the bands."], "caution": "The crystal's structure or ground state is in some doubt; see the notes after the results.", "values": {"filled_shells": {"Bi 6s": {"electrons_per_atom": 1.9, "centre_eV": -11.05, "lower_mark_eV": -13.7, "upper_mark_eV": -5.4}, "Bi 6p": {"electrons_per_atom": 2.7, "centre_eV": null, "lower_mark_eV": null, "upper_mark_eV": -1.0}, "Te 5s": {"electrons_per_atom": 1.8, "centre_eV": -11.51, "lower_mark_eV": -12.7, "upper_mark_eV": -8.4}, "Te 5p": {"electrons_per_atom": 4.5, "centre_eV": -2.97, "lower_mark_eV": -6.0, "upper_mark_eV": -1.5}, "Se 4p": {"electrons_per_atom": 4.4, "centre_eV": -3.27, "lower_mark_eV": -5.7, "upper_mark_eV": -1.5}}, "states_at_the_fermi_level_per_eV_per_atom": 0.026, "mean_states_per_eV_per_atom_in_ranges_from_the_fermi_level": {"−1.5 to 0 eV": 0.31, "−0.3 to 0 eV": 0.1, "0 to 0.3 eV": 0.034, "0 to 1.5 eV": 0.52}, "shares_at_the_fermi_level_percent": {"Bi 6p": 76, "Se 4p": 7, "Te 5p": 5, "Te 5s": 3, "Bi 6s": 3, "the rest": 6}, "states_at_the_fermi_level_per_eV_per_atom_of_its_element": {"Bi 6s": 0.002, "Bi 6p": 0.039, "Te 5s": 0.005, "Te 5p": 0.007, "Se 4p": 0.005}}, "structure": {"cell": {"a": 4.292, "c": 23.739}, "sites": [["Bi", "2c", 0, 0, 0.1176], ["Bi", "2d", "1/3", "2/3", 0.2934], ["Bi", "2d", "1/3", "2/3", 0.536], ["Te", "2d", "1/3", "2/3", 0.7939], ["Se", "2c", 0, 0, 0.3565], ["Se", "2d", "1/3", "2/3", 0.056]], "relaxed_in": "r²SCAN+rVV10", "starting_structure": "a calculated one from the Open Quantum Materials Database"}, "ground_state": {"method": "r²SCAN+rVV10", "program": "our DFT code", "energy_above_hull_meV_per_atom": 34, "magnetic_order": "none"}, "notes_on_the_results": {"notes": ["Part of Bi 6p lies far down, among the s bands, which pull its lower mark down to −9.4 eV, and can pull its centre too, which comes out at −3.62 eV, so neither is given as a value.", "Within 1.5 eV of the Fermi level the density of states, per eV and atom and averaged over about 0.1 eV, is highest (1.04) at +1.30 eV. Within 1.5 eV of the Fermi level it is lowest (0.020) at +0.10 eV.", "The remaining notes are on the crystal's structure and ground state.", "Another structure of this formula, one from OQMD in space group P-3m1 too but with its atoms arranged differently, lies 31 meV per atom below the crystal.", "The ground state's bands, in r²SCAN+rVV10, touch or overlap only slightly, and that functional can close a real gap."]}, "run_times": {"this_property": ["Our DFT code, r²SCAN+rVV10 single point with density of states (12 atoms, 300 k-points, 972-point k-mesh for the density of states): 33 s on 16 vCPUs (AMD EPYC)."]}}